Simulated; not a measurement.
{"formula": "Mg2ScSe3", "space_group": "C2/m", "property": "magnetic ground state among collinear orders", "method": {"name": "r²SCAN", "program": "dft", "known_error": "On metals with no moment on V to Ni or in an f shell in our tests, it told rightly whether a magnet has a net moment or is an antiferromagnet in 4 of 7, gave moments to 7 of 18 that have no magnetic order, and made weak magnets' moments several times too large. Its competing phases and elements may have used any of our builds. Put on one zero, their energies agreed within 0.13 meV per atom in nine of ten, but about one magnetic run in fifty ended in another state."}, "notes": ["The moments are spins alone, and a site's is that within a sphere whose radius is about 0.4 of its atom's shortest bond.", "A label such as Sc1 counts that element's sites, in the structure's order.", "r²SCAN can give a metal moments that are too large, or that the real one lacks, and can choose the wrong order."], "caution": "Some of these results are doubtful; see the notes after them.", "structure": {"cell": {"a": 14.495, "b": 3.848, "c": 9.316, "beta": 105.46}, "sites": [["Mg", "4i", 0.1655, 0, 0.8337], ["Mg", "4i", 0.3321, 0, 0.665], ["Sc", "2a", 0, 0, 0], ["Sc", "2d", 0, 0.5, 0.5], ["Se", "4i", 0.1408, 0, 0.5303], ["Se", "4i", 0.1966, 0, 0.1414], ["Se", "4i", 0.4742, 0, 0.198]], "relaxed_in": "r²SCAN", "starting_structure": "a calculated one from the Alexandria database"}, "values": {"magnetic_order": "antiferromagnetic", "kind_of_order_is_decided_in_this_method": true, "net_moment_μB_per_formula_unit": 0.0, "site_moments_μB": {"Sc1": [0.46, -0.46], "Sc2": [0.42, -0.42, 0.0]}, "list_of_orders": [{"order": "the ground state's order (spins opposed in half of the Sc1–Sc1 pairs at 3.85 Å, none of the Sc1–Sc2 pairs at 5.04 Å and all at 7.50 Å)", "energy_meV_per_magnetic_atom": -11.5}, {"order": "spins opposed in none of the Sc1–Sc1 pairs at 3.85 Å, none of the Sc1–Sc2 pairs at 5.04 Å and all at 7.50 Å", "energy_meV_per_magnetic_atom": -2.7}, {"order": "parallel spins (0.5 μB on only half of the Sc)", "energy_meV_per_magnetic_atom": 0}, {"order": "spins opposed in all of the Sc1–Sc1 pairs at 3.85 Å (0.4 μB on only half of the Sc)", "energy_meV_per_magnetic_atom": 9.5}]}, "ground_state": {"method": "r²SCAN", "program": "dft", "energy_above_hull_meV_per_atom": 93}, "notes_on_the_results": {"notes": ["By their coarse meshes of k-points, the list's energies can be several meV off.", "Spins are opposed in half of the Sc1–Sc1 pairs at 3.85 Å and in none of the Sc1–Sc2 pairs at 5.04 Å.", "This is the lowest state found from eight collinear starts. The list's distances and energies, per magnetic atom, are from rougher runs with fewer k-points, on the structure relaxed from parallel spins. With the two compared states relaxed and with the full k-points, this state lies 11.8 meV per magnetic atom below parallel spins. The list leaves out further states, from +7.3 up. The atoms that count as magnetic here are 3/4 of the Sc.", "In its magnetic order, a distortion shifts atoms by up to 0.03 Å, which is averaged out in the structure that is given. Before that averaging, Sc1 has 6 Se at 2.74 to 2.80 Å."]}}